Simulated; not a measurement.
{"material": "RuAl(110) on MgAl₂O₄(001) (spinel structure)", "family": "metal films on oxides and halides", "design": {"metal": "RuAl(110)", "substrate": "MgAl2O4(001)"}, "interface": "RuAl(110) on MgAl₂O₄(001) (spinel structure)", "metal_structure": "caesium chloride", "model": "A clean film on a clean face, at 0 K. It is strained to a common cell with at least six of its atoms to a layer, and never to a smaller one or a multiple of that, even where the two lattices match, so it usually meets the face at many different sites. The work of adhesion is the work to part them, or twice the metal's surface energy if that is less. The contact angle follows from it by the Young–Dupré equation.", "method": "r²SCAN+rVV10 with PAW at 450 eV, in the DFT code. The learned potential PET-MAD searched for the face's reconstruction and the film's placing, and DFT relaxed the lowest that it found, with the ceramic's lower half held and the film's outer layers rigid. There is no dipole correction. Each material's crystal and surface energy, and an insulator's band edges, were calculated once beforehand, and aren't among this design's timed runs.", "check_against_measurements": {"summary": "The work of adhesion was compared with published wetting, mostly read at second hand (Harding 1970, Ogino 1973, Li 1992, Gladkikh 2015, and others). Nearly all is of liquid drops, whose works were divided by 0.78, the median ratio of the liquids' measured tensions to the calculated surface energies. On 46 pairs, changes were 0.73 J/m² off, against 0.84 for predicting none, but changes of substrate alone were no better than predicting none, and Fe, Co and Ni on silica came out about 1 J/m² too low. So the least change is supported only for a change of metal. A single contact angle, fitted to all pairs, does better, at 0.60. Pairs that reacted in the laboratory were left out, though some are allowed here, such as Ti on MgO. The angle was not scored, and the height and the barrier are unchecked. Three pairs that were found later, on Y₂O₃ and BaTiO₃, were missed by 0.4 to 0.6 J/m², and leave those figures nearly as they are. Only 16 of the listed crystals were compared, so the rest are unchecked, as are films of Sb, Bi and compounds.", "properties": {"work of adhesion": {"bar": "missed, with an error in a change of 0.73 J/m² where at most 0.45 was allowed, and 73% of signs right where 80% were needed", "least_change_taken_as_resolved": "0.8 J/m²"}}, "failed": {"a work of adhesion's change between two substrates": "an error in a change of 0.68 J/m², against a bar of 0.45 and 0.60 for predicting no change"}}, "warnings": ["This face is polar, so half of its outermost plane was moved to the slab's other side. A real one may be compensated otherwise.", "The film is perfectly ordered, and none of its elements is let gather at a face. Its contact angle is only formal.", "To fit the cell, the film is strained by over 7% in one direction, far more than a thick film would hold. The work to part is that strained film's, while the metal's surface energy, which sets the contact angle and caps the work of adhesion, is the unstrained one."], "work_of_adhesion_J_per_m2": 0.88, "work_to_part_J_per_m2": 0.88, "work_to_part_before_sides_relax_J_per_m2": 1.33, "work_to_part_by_PET_MAD_J_per_m2": 0.62, "contact_angle_degrees": 132, "metal_surface_energy_J_per_m2": 2.7, "ceramic_surface_energy_mean_of_both_faces_J_per_m2": 1.57, "first_layer_above_highest_ceramic_atom_angstrom": 2.26, "first_layer_to_nearest_ceramic_atom": {"Al–Mg": {"least_angstrom": 2.88, "mean_angstrom": 3.46}, "Al–O": {"least_angstrom": 2.02, "mean_angstrom": 2.77}, "Al–Al": {"least_angstrom": 2.9, "mean_angstrom": 3.21}, "Ru–Mg": {"least_angstrom": 2.75, "mean_angstrom": 3.38}, "Ru–O": {"least_angstrom": 2.27, "mean_angstrom": 2.62}, "Ru–Al": {"least_angstrom": 2.69, "mean_angstrom": 3.08}}, "in_the_top_angstrom_of_a_cell_of_the_bare_face": "8 O, 3 Mg and 4 Al", "area_angstrom2": 130.2, "film_principal_strains": [0.0842, -0.0417], "angle_as_laid_between_film_shortest_in_plane_bond_and_face_shortest_repeat_degrees": 38.7, "k_mesh": [3, 2, 1], "electron_barrier_with_HSE06_edges_eV": 3.11, "ceramic_HSE06_gap_on_its_mesh_eV": 7.25, "barrier_range_over_the_middle_atoms_eV": 0.6, "barrier_definition": "The bulk's HSE06 conduction edge, lined up on the electrostatic potential at the slab's middle atoms, less the slab's r²SCAN+rVV10 Fermi level. The range is the span of those atoms' line-ups. That span is between single sites of a thin, relaxed slab, and isn't the mean's error. In 173 test designs the innermost atoms alone moved the mean by at most about 0.25 eV.", "bulk_HSE06_and_r2SCAN_edges_seconds_on_16_CPUs": 7, "crystals": ["RuAl is indexed in Pm-3m, with a = 2.977 Å, as DFT relaxed it. It started from the Crystallography Open Database's entry 1527371, which PET-MAD relaxed first."], "structure_relaxed_by_PET_MAD": {"cell_angstrom": [[5.706, 5.706, 0.0], [-11.412, 11.412, 0.0], [0.0, 0.0, 25.96]], "elements": ["Mg", "Mg", "O", "O", "O", "O", "O", "O", "O", "O", "Al", "Al", "Al", "Al", "Al", "Al", "Al", "Al", "O", "O", "O", "O", "O", "O", "O", "O", "Mg", "Mg", "Mg", "Mg", "O", "O", "O", "O", "O", "O", "O", "O", "Al", "Al", "Al", "Al", "Al", "Al", "Al", "Al", "O", "O", "O", "O", "O", "O", "O", "O", "Mg", "Mg", "Mg", "Mg", "O", "O", "O", "O", "O", "O", "O", "O", "Al", "Al", "Al", "Al", "Al", "Al", "Al", "Al", "O", "O", "O", "O", "O", "O", "O", "O", "Mg", "Mg", "Mg", "Mg", "O", "O", "O", "O", "O", "O", "O", "O", "Al", "Al", "Al", "Al", "Al", "Al", "Al", "Al", "O", "O", "O", "O", "O", "O", "O", "O", "Mg", "Mg", "Al", "Al", "Al", "Al", "Al", "Al", "Al", "Al", "Al", "Al", "Ru", "Ru", "Ru", "Ru", "Ru", "Ru", "Ru", "Ru", "Ru", "Ru", "Al", "Al", "Al", "Al", "Al", "Al", "Al", "Al", "Al", "Al", "Ru", "Ru", "Ru", "Ru", "Ru", "Ru", "Ru", "Ru", "Ru", "Ru", "Al", "Al", "Al", "Al", "Al", "Al", "Al", "Al", "Al", "Al", "Ru", "Ru", "Ru", "Ru", "Ru", "Ru", "Ru", "Ru", "Ru", "Ru", "Al", "Al", "Al", "Al", "Al", "Al", "Al", "Al", "Al", "Al", "Ru", "Ru", "Ru", "Ru", "Ru", "Ru", "Ru", "Ru", "Ru", "Ru"], "positions_angstrom": [[-1.418, 1.421, 5.718], [-7.124, 7.127, 5.718], [-0.004, 11.315, 5.502], [-5.71, 17.021, 5.502], [0.004, 5.427, 5.536], [-5.702, 11.133, 5.536], [-0.007, 8.838, 5.535], [-5.713, 14.544, 5.535], [0.0, 2.95, 5.5], [-5.706, 8.656, 5.5], [-7.097, 15.674, 5.802], [-1.391, 9.968, 5.802], [-1.378, 4.291, 5.783], [-7.084, 9.997, 5.783], [1.39, 4.299, 5.802], [-4.316, 10.005, 5.802], [1.378, 9.973, 5.784], [-4.329, 15.679, 5.784], [2.936, 5.534, 5.738], [-2.77, 11.24, 5.738], [-2.94, 5.535, 5.719], [-8.646, 11.241, 5.719], [2.767, 3.025, 5.738], [-2.94, 8.731, 5.738], [-2.769, 3.024, 5.719], [-8.475, 8.73, 5.719], [-0.001, 7.133, 6.464], [-5.707, 12.839, 6.464], [1.419, 1.432, 5.716], [-4.287, 7.138, 5.716], [1.6, 4.295, 7.634], [-4.106, 10.001, 7.634], [-4.114, 4.265, 7.608], [-9.82, 9.971, 7.608], [4.105, 4.264, 7.634], [-1.601, 9.97, 7.634], [-1.593, 4.294, 7.608], [-7.299, 10.0, 7.608], [-8.536, 14.266, 7.757], [-2.83, 8.56, 7.757], [2.826, 8.565, 7.715], [-2.88, 14.271, 7.715], [-2.826, 5.7, 7.714], [-8.533, 11.407, 7.714], [2.828, 5.705, 7.757], [-2.878, 11.411, 7.757], [-1.541, 7.128, 7.762], [-7.247, 12.835, 7.762], [4.064, 7.136, 7.731], [-1.642, 12.842, 7.731], [-4.065, 7.128, 7.731], [-9.771, 12.834, 7.731], [1.539, 7.137, 7.762], [-4.167, 12.843, 7.762], [-0.0, 9.986, 8.686], [-5.706, 15.692, 8.686], [-0.0, 4.28, 8.686], [-5.706, 9.986, 8.686], [-2.813, 8.33, 9.646], [-8.574, 14.06, 9.627], [2.844, 8.444, 9.582], [-2.835, 14.138, 9.613], [-2.823, 5.816, 9.582], [-8.567, 11.527, 9.605], [2.846, 5.93, 9.636], [-2.831, 11.618, 9.647], [-10.005, 12.828, 9.62], [-4.266, 7.095, 9.61], [1.411, 7.147, 9.644], [-4.283, 12.851, 9.673], [-1.394, 7.102, 9.621], [-7.13, 12.812, 9.654], [-1.432, 1.463, 9.585], [-7.101, 7.139, 9.599], [-0.078, 2.724, 9.799], [-5.705, 8.369, 9.774], [0.012, 8.391, 9.813], [-5.675, 14.11, 9.776], [-0.041, 5.85, 9.832], [-5.725, 11.561, 9.827], [-0.018, 0.202, 9.778], [-5.678, 5.847, 9.788], [2.839, 5.741, 11.67], [-2.814, 11.355, 11.654], [-2.813, 4.277, 10.778], [-8.543, 9.981, 10.854], [-1.228, 7.179, 11.694], [-7.008, 12.956, 11.592], [-1.322, 1.425, 11.663], [-6.901, 7.009, 11.69], [1.244, 1.542, 11.572], [-4.345, 7.13, 11.534], [1.317, 7.076, 11.568], [-4.41, 12.773, 11.604], [-0.014, 5.722, 11.749], [-5.76, 11.439, 11.729], [-5.724, 17.166, 11.667], [0.135, 11.379, 11.685], [0.114, 8.539, 11.703], [-5.729, 14.349, 11.608], [-0.061, 2.89, 11.684], [-5.651, 8.536, 11.649], [1.263, 4.309, 11.793], [-4.271, 9.871, 11.873], [1.278, 9.947, 11.816], [-4.558, 15.753, 11.838], [-1.226, 9.932, 11.906], [-7.07, 15.742, 11.732], [-1.254, 4.313, 11.965], [-6.834, 9.939, 11.825], [-2.791, 8.458, 11.694], [2.81, 2.905, 11.643], [-7.676, 16.289, 14.284], [-4.787, 19.083, 14.273], [-9.916, 18.556, 14.172], [-7.271, 21.53, 13.971], [-12.58, 21.17, 13.981], [-9.434, 23.772, 14.201], [-14.602, 23.234, 14.455], [-11.88, 26.172, 14.419], [-16.852, 25.448, 14.498], [-13.992, 28.321, 14.385], [-5.023, 16.462, 14.113], [-7.918, 13.699, 14.27], [-7.294, 18.784, 13.982], [-10.219, 15.938, 14.025], [-9.966, 21.17, 14.044], [-12.516, 18.55, 14.011], [-12.088, 23.733, 14.074], [-15.171, 20.773, 14.087], [-14.347, 25.766, 14.271], [-17.179, 22.971, 14.368], [-6.316, 17.8, 16.229], [-9.181, 14.918, 16.265], [-8.587, 20.055, 16.164], [-11.453, 17.21, 16.175], [-10.894, 22.348, 16.201], [-13.728, 19.502, 16.204], [-13.147, 24.628, 16.315], [-16.005, 21.747, 16.345], [-15.444, 26.909, 16.324], [-18.322, 24.078, 16.375], [-6.61, 15.253, 16.332], [-3.77, 18.055, 16.32], [-8.873, 17.486, 16.255], [-6.056, 20.372, 16.187], [-11.165, 19.78, 16.226], [-8.301, 22.616, 16.167], [-13.428, 22.042, 16.271], [-10.574, 24.89, 16.28], [-15.714, 24.337, 16.388], [-12.902, 27.212, 16.373], [-7.74, 16.356, 18.355], [-4.887, 19.209, 18.355], [-10.023, 18.639, 18.355], [-7.17, 21.492, 18.355], [-12.305, 20.921, 18.355], [-9.452, 23.774, 18.355], [-14.588, 23.204, 18.355], [-11.734, 26.057, 18.355], [-16.87, 25.486, 18.355], [-14.017, 28.339, 18.355], [-5.172, 16.642, 18.355], [-8.025, 13.789, 18.355], [-7.455, 18.924, 18.355], [-10.308, 16.071, 18.355], [-9.737, 21.206, 18.355], [-12.59, 18.353, 18.355], [-12.02, 23.489, 18.355], [-14.873, 20.636, 18.355], [-14.302, 25.771, 18.355], [-17.155, 22.918, 18.355], [-6.314, 17.783, 20.46], [-9.167, 14.93, 20.46], [-8.596, 20.065, 20.46], [-11.449, 17.212, 20.46], [-10.879, 22.348, 20.46], [-13.732, 19.495, 20.46], [-13.161, 24.63, 20.46], [-16.014, 21.777, 20.46], [-15.444, 26.913, 20.46], [-18.296, 24.06, 20.46], [-6.599, 15.215, 20.46], [-3.746, 18.068, 20.46], [-8.881, 17.498, 20.46], [-6.028, 20.351, 20.46], [-11.164, 19.78, 20.46], [-8.311, 22.633, 20.46], [-13.446, 22.062, 20.46], [-10.593, 24.915, 20.46], [-15.729, 24.345, 20.46], [-12.876, 27.198, 20.46]]}, "structure_relaxed_by_DFT": {"cell_angstrom": [[5.706, 5.706, 0.0], [-11.412, 11.412, 0.0], [0.0, 0.0, 25.96]], "elements": ["Mg", "Mg", "O", "O", "O", "O", "O", "O", "O", "O", "Al", "Al", "Al", "Al", "Al", "Al", "Al", "Al", "O", "O", "O", "O", "O", "O", "O", "O", "Mg", "Mg", "Mg", "Mg", "O", "O", "O", "O", "O", "O", "O", "O", "Al", "Al", "Al", "Al", "Al", "Al", "Al", "Al", "O", "O", "O", "O", "O", "O", "O", "O", "Mg", "Mg", "Mg", "Mg", "O", "O", "O", "O", "O", "O", "O", "O", "Al", "Al", "Al", "Al", "Al", "Al", "Al", "Al", "O", "O", "O", "O", "O", "O", "O", "O", "Mg", "Mg", "Mg", "Mg", "O", "O", "O", "O", "O", "O", "O", "O", "Al", "Al", "Al", "Al", "Al", "Al", "Al", "Al", "O", "O", "O", "O", "O", "O", "O", "O", "Mg", "Mg", "Al", "Al", "Al", "Al", "Al", "Al", "Al", "Al", "Al", "Al", "Ru", "Ru", "Ru", "Ru", "Ru", "Ru", "Ru", "Ru", "Ru", "Ru", "Al", "Al", "Al", "Al", "Al", "Al", "Al", "Al", "Al", "Al", "Ru", "Ru", "Ru", "Ru", "Ru", "Ru", "Ru", "Ru", "Ru", "Ru", "Al", "Al", "Al", "Al", "Al", "Al", "Al", "Al", "Al", "Al", "Ru", "Ru", "Ru", "Ru", "Ru", "Ru", "Ru", "Ru", "Ru", "Ru", "Al", "Al", "Al", "Al", "Al", "Al", "Al", "Al", "Al", "Al", "Ru", "Ru", "Ru", "Ru", "Ru", "Ru", "Ru", "Ru", "Ru", "Ru"], "positions_angstrom": [[-1.418, 1.421, 5.718], [-7.124, 7.127, 5.718], [-0.004, 11.315, 5.502], [-5.71, 17.021, 5.502], [0.004, 5.427, 5.536], [-5.702, 11.133, 5.536], [-0.007, 8.838, 5.535], [-5.713, 14.544, 5.535], [0.0, 2.95, 5.5], [-5.706, 8.656, 5.5], [-7.097, 15.674, 5.802], [-1.391, 9.968, 5.802], [-1.378, 4.291, 5.783], [-7.084, 9.997, 5.783], [1.39, 4.299, 5.802], [-4.316, 10.005, 5.802], [1.378, 9.973, 5.784], [-4.329, 15.679, 5.784], [2.936, 5.534, 5.738], [-2.77, 11.24, 5.738], [-2.94, 5.535, 5.719], [-8.646, 11.241, 5.719], [2.767, 3.025, 5.738], [-2.94, 8.731, 5.738], [-2.769, 3.024, 5.719], [-8.475, 8.73, 5.719], [-0.001, 7.133, 6.464], [-5.707, 12.839, 6.464], [1.419, 1.432, 5.716], [-4.287, 7.138, 5.716], [1.6, 4.295, 7.634], [-4.106, 10.001, 7.634], [-4.114, 4.265, 7.608], [-9.82, 9.971, 7.608], [4.105, 4.264, 7.634], [-1.601, 9.97, 7.634], [-1.593, 4.294, 7.608], [-7.299, 10.0, 7.608], [-8.536, 14.266, 7.757], [-2.83, 8.56, 7.757], [2.826, 8.565, 7.715], [-2.88, 14.271, 7.715], [-2.826, 5.7, 7.714], [-8.533, 11.407, 7.714], [2.828, 5.705, 7.757], [-2.878, 11.411, 7.757], [-1.541, 7.128, 7.762], [-7.247, 12.835, 7.762], [4.064, 7.136, 7.731], [-1.642, 12.842, 7.731], [-4.065, 7.128, 7.731], [-9.771, 12.834, 7.731], [1.539, 7.137, 7.762], [-4.167, 12.843, 7.762], [0.0, 9.986, 8.686], [-5.706, 15.692, 8.686], [0.0, 4.28, 8.686], [-5.706, 9.986, 8.686], [-2.812, 8.329, 9.643], [-8.58, 14.062, 9.619], [2.838, 8.444, 9.582], [-2.838, 14.138, 9.609], [-2.824, 5.812, 9.587], [-8.572, 11.531, 9.602], [2.84, 5.928, 9.628], [-2.83, 11.617, 9.644], [-10.005, 12.826, 9.614], [-4.27, 7.094, 9.611], [1.41, 7.147, 9.642], [-4.289, 12.858, 9.668], [-1.401, 7.101, 9.627], [-7.131, 12.817, 9.654], [-1.437, 1.461, 9.589], [-7.104, 7.138, 9.605], [-0.079, 2.726, 9.776], [-5.703, 8.361, 9.754], [0.007, 8.39, 9.804], [-5.683, 14.113, 9.761], [-0.04, 5.85, 9.819], [-5.724, 11.571, 9.8], [-0.021, 0.207, 9.757], [-5.678, 5.841, 9.781], [2.842, 5.727, 11.636], [-2.834, 11.376, 11.641], [-2.818, 4.268, 10.794], [-8.554, 9.986, 10.858], [-1.224, 7.174, 11.698], [-7.014, 12.96, 11.578], [-1.329, 1.431, 11.639], [-6.896, 7.001, 11.684], [1.234, 1.548, 11.555], [-4.351, 7.14, 11.522], [1.312, 7.069, 11.566], [-4.42, 12.784, 11.578], [-0.015, 5.713, 11.707], [-5.755, 11.431, 11.69], [-5.736, 17.158, 11.635], [0.142, 11.383, 11.667], [0.114, 8.539, 11.667], [-5.731, 14.343, 11.592], [-0.064, 2.886, 11.626], [-5.654, 8.555, 11.614], [1.253, 4.31, 11.807], [-4.27, 9.877, 11.844], [1.27, 9.942, 11.825], [-4.574, 15.758, 11.828], [-1.228, 9.916, 11.943], [-7.077, 15.743, 11.692], [-1.243, 4.304, 11.958], [-6.826, 9.946, 11.764], [-2.8, 8.465, 11.681], [2.81, 2.903, 11.627], [-7.64, 16.263, 14.298], [-4.778, 19.06, 14.282], [-9.939, 18.57, 14.203], [-7.244, 21.497, 13.952], [-12.58, 21.166, 13.964], [-9.458, 23.793, 14.226], [-14.597, 23.222, 14.465], [-11.863, 26.147, 14.441], [-16.839, 25.423, 14.49], [-13.988, 28.315, 14.384], [-5.036, 16.457, 14.132], [-7.911, 13.696, 14.267], [-7.343, 18.8, 14.025], [-10.205, 15.966, 14.067], [-9.918, 21.174, 14.1], [-12.538, 18.501, 14.05], [-12.081, 23.708, 14.102], [-15.146, 20.744, 14.123], [-14.338, 25.75, 14.302], [-17.161, 22.947, 14.4], [-6.312, 17.789, 16.223], [-9.165, 14.904, 16.258], [-8.576, 20.038, 16.181], [-11.45, 17.208, 16.192], [-10.897, 22.356, 16.214], [-13.737, 19.497, 16.206], [-13.138, 24.609, 16.317], [-15.989, 21.729, 16.348], [-15.444, 26.907, 16.317], [-18.327, 24.074, 16.368], [-6.596, 15.235, 16.347], [-3.759, 18.041, 16.33], [-8.87, 17.47, 16.265], [-6.037, 20.363, 16.193], [-11.174, 19.792, 16.207], [-8.302, 22.604, 16.17], [-13.422, 22.031, 16.278], [-10.578, 24.888, 16.301], [-15.708, 24.333, 16.404], [-12.903, 27.196, 16.385], [-7.738, 16.346, 18.337], [-4.885, 19.199, 18.337], [-10.021, 18.628, 18.337], [-7.168, 21.482, 18.337], [-12.303, 20.911, 18.337], [-9.45, 23.764, 18.337], [-14.586, 23.193, 18.337], [-11.732, 26.046, 18.337], [-16.868, 25.476, 18.337], [-14.015, 28.329, 18.337], [-5.17, 16.631, 18.337], [-8.024, 13.778, 18.337], [-7.453, 18.914, 18.337], [-10.306, 16.061, 18.337], [-9.735, 21.196, 18.337], [-12.588, 18.343, 18.337], [-12.018, 23.479, 18.337], [-14.871, 20.626, 18.337], [-14.3, 25.761, 18.337], [-17.153, 22.908, 18.337], [-6.312, 17.773, 20.442], [-9.165, 14.92, 20.442], [-8.594, 20.055, 20.442], [-11.447, 17.202, 20.442], [-10.877, 22.337, 20.442], [-13.73, 19.484, 20.442], [-13.159, 24.62, 20.442], [-16.012, 21.767, 20.442], [-15.442, 26.902, 20.442], [-18.294, 24.049, 20.442], [-6.597, 15.205, 20.442], [-3.744, 18.058, 20.442], [-8.879, 17.487, 20.442], [-6.026, 20.34, 20.442], [-11.162, 19.77, 20.442], [-8.309, 22.623, 20.442], [-13.444, 22.052, 20.442], [-10.591, 24.905, 20.442], [-15.727, 24.334, 20.442], [-12.874, 27.188, 20.442]]}, "run_times": ["search of a film's placings with PET-MAD (192 atoms): 97 s on 16 vCPUs (Intel Xeon).", "r²SCAN+rVV10 relaxation of a slab, 5 runs (80 to 192 atoms): 58 to 400 s each on 16 vCPUs (AMD EPYC).", "r²SCAN+rVV10 levels of a slab (192 atoms): 166 s on 16 vCPUs (Intel Xeon)."]}